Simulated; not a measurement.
{"material": "amorphous SiO₂/largely crystalline HfO₂ with an oxide layer of 75% Zr and 25% Nb", "family": "dipole layers between amorphous silica and largely crystalline hafnia", "design": {"dopant": "Nb", "codopant": "Zr", "share": 75}, "added_cations_1e14_per_cm2": {"Nb": 1.81, "Zr": 5.44}, "method": "Learned potentials made this structure. NEP89 quenched the two films, and PET-MAD relaxed them, and then, with every mass set to 25 u, melted the middle of the stack at 5000 K, held it at 3200 K for 4.5 ps, cooled it to 1400 K in 9 ps and then to 100 K, and relaxed it. r²SCAN in our DFT code at 500 eV (PAW, Γ point, dipole correction) then relaxed it for up to 12 steps, towards 0.12 eV/Å. Atoms tagged 0 stayed where the potentials put them, and those tagged 2 moved as one body. The undoped stacks' and crystalline oxides' values were calculated beforehand in our DFT code, with the same PAW files. A threshold shift is the vacuum step of a blank, which is the same stack with a layer of HfO₂, less this stack's.", "check_against_measurements": {"summary": "This method missed its check against measured shifts twice. At first, against the stack with no layer, only three of La, Al, Y, Mg and Sc had the right sign, where four were asked. The blank was brought in after that, and Ti, Ta, Sr and three lanthanides were tried, the last with Y standing in for them in the melt. Differences between layers were then 0.32 V off (root mean square), where 0.25 was allowed and predicting no change gives 0.44. Against the blank, ten of the 11 shifts were too negative, and two of the three measured as positive weren't reproduced. The most negative shift was about twice the largest reported for it, and for the four new elements with negative measured shifts, differences were no better than predicting none. So the check supports a large change's direction, and not its size. Most measured doses are unknown, and two values are inferred from abstracts. The other elements, and the gap, thickness and energy, are unchecked.", "properties": {"threshold shift": {"bar": "missed, with differences between layers 0.32 V off, where 0.25 was allowed and predicting no change gives 0.44, and two of three measured positive shifts not reproduced", "least_change_taken_as_resolved": "0.75 V"}}}, "limits": "There is no silicon channel, gate metal or fixed charge, and the layer was put at the interface by hand. The potentials have no explicit long-range electrostatics. PET-MAD's energies favour large dipoles more than r²SCAN's do, so it probably exaggerates differences between layers. The slab's free faces can set its gap. The melt's height is fixed by an assumed volume for each oxide, which the added thickness mostly repeats.", "zero_of_the_shifts": "The blank only adds HfO₂ to HfO₂, which should shift nothing, yet its vacuum step lies 0.26 ± 0.05 V from that of the stack with no layer, for an unknown cause. So the zero of these shifts is unsure by about that much, and those from the blank were mostly more negative than the measured ones. This layer's mean shift is negative from the blank and positive from the stack with no layer, so the calculation doesn't show which way it moves a threshold.", "cells": 128, "threshold_shift_V": {"mean": -0.087, "standard_error": 0.065}, "added_thickness_angstrom": {"mean": 2.816, "standard_error": 0.02}, "slab_gap_r2SCAN_plus_HSE06_opening_eV": {"mean": 4.557, "standard_error": 0.042}, "energy_per_cation_from_crystalline_oxide_eV": {"mean": 0.25, "standard_error": 0.03}, "single_cells_shifts_V": [0.73, -0.2, -1.08, -0.99, -0.08, 2.03, -1.1, -0.24, -0.09, -0.59, -0.38, -0.8, -0.68, -0.41, 0.39, -1.0, -0.73, 0.29, -0.09, 0.41, -0.2, -0.51, 0.49, -0.05, 0.34, 1.07, 0.14, 0.65, 1.03, 1.25, -0.63, -0.76, -0.78, 0.14, 0.24, -0.98, -0.54, -0.5, 0.41, -0.79, 0.42, -0.29, 0.11, 0.42, -0.58, 0.11, 0.95, 0.61, -0.47, 0.06, -1.77, -0.8, 0.49, 0.36, 0.52, -0.19, -0.88, -0.76, -0.32, -0.5, -0.95, 0.19, 0.89, 0.17, -0.33, 0.15, 0.79, 0.06, -0.24, -0.13, -0.39, 1.0, 2.37, -0.18, 1.03, -0.97, -0.62, 0.6, -0.32, -1.12, -0.22, -0.15, -0.03, -0.44, -0.59, -2.38, 0.88, -0.06, 0.6, -1.27, -0.4, -0.32, -1.06, 0.83, 0.96, -0.01, -1.38, -0.21, 0.31, -1.32, -0.5, -0.52, -0.44, 0.14, 0.32, 0.54, 0.29, 0.1, 0.85, -0.36, -0.59, 0.6, -0.58, 0.24, 0.99, 0.38, 0.44, -0.64, 0.06, 0.12, 0.34, 0.27, 0.9, -0.15, -0.6, -0.17, 0.39, -2.11], "report": "Means over 128 cells, each ± its standard error. Learned potentials melted, quenched and relaxed them, and r²SCAN relaxed their middles further.\nThreshold shift from the blank: −0.09 ± 0.06 V. Single cells scatter by 0.73 V, with quartiles of −0.58, −0.11 and +0.39 V.\nThat is a dipole of −0.03 ± 0.02 D for each added cation, counted positive where the hafnia's side is positive.\nFrom the stack with no layer, the shift would be +0.18 ± 0.07 V. The check against measurements didn't settle which zero is better.\nFormal ionic charges on the same atoms, with no electronic screening, would give −0.13 ± 0.30 V from the blank.\nIn 4 of the cells, HSE06 at fixed atoms moves the shift by −0.01 ± 0.01 V. That isn't included.\nNo measured shift was compared for Nb.\nNo measured shift was compared for Zr.\nNb: effective coordination number 4.7, with Nb–O bonds of 1.92 Å. Of its oxygens, 24% also bind Si and 48% Hf. Its depths have a standard deviation of 1.8 Å.\nZr: effective coordination number 5.1, with Zr–O bonds of 2.07 Å. Of its oxygens, 32% also bind Si and 54% Hf. Its depths have a standard deviation of 1.8 Å.\nAgainst the stack with no layer, Si–O–Si bridges change by −1.8 ± 0.2 a cell, and oxygens on just one Si by +3.6 ± 0.3. Against the blank, whose HfO₂ itself opens about two bridges, they change by +0.3 ± 0.2 and −0.5 ± 0.3.\nThickness added to the stack with no layer: +2.82 ± 0.02 Å. The melt was held 2.80 Å taller, by an assumed 38.6 Å³ for each added cation with its oxygen, so this thickness mostly repeats an input.\nGap of the whole slab: 4.56 ± 0.04 eV, against 5.09 in the blank. It is r²SCAN's mean of 3.46 eV, plus the 1.10 eV that HSE06 adds in 4 of the cells.\nIn r²SCAN the highest filled state lies 95% on O, with 39% in the two unmelted outer layers. In r²SCAN the lowest empty state lies 55% on Nb, 33% on O, 6% on Zr, with 2% in the two unmelted outer layers. A state's shares are as our DFT code divides it among the atoms, and another division would give other shares.\nEnergy to take in a cation from Nb₂O₅ (space group 15, relaxed in r²SCAN in VASP) and ZrO₂ (space group 14, relaxed in r²SCAN in VASP): +0.25 ± 0.03 eV. It includes what the fast quench leaves in the glass.\nr²SCAN's root mean square force on the melted atoms was 0.16 eV/Å before it relaxed them. The largest force left in a cell has a median of 0.10 eV/Å, and is at most 4.32.", "run_times": ["melt and quench of 2 cells with the learned potential PET-MAD, 64 runs (169 atoms): 2,537 to 5,374 s each on 4 vCPUs (AMD EPYC, Intel Xeon).", "r²SCAN relaxation in our DFT code, 128 runs (169 atoms): 93 to 1,081 s each on 16 vCPUs (AMD EPYC, Intel Xeon).", "HSE06 single point in our DFT code, 4 runs (169 atoms): 486 to 819 s each on 16 vCPUs (AMD EPYC, Intel Xeon)."]}